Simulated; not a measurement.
{"formula": "Ca3Pd2Zn4", "space_group": "C2/m", "property": "Bader charges", "method": {"name": "r²SCAN, with Bader's analysis of the density", "program": "our DFT code", "known_error": "In our tests on over 100 crystals, our DFT code's and VASP's mean charges of an element differed by 0.01 e in the median, and by about 0.3 e at most, in perchlorates, where our DFT code's match a calculation with all the electrons."}, "notes": ["Sites are numbered by element in the order of the structure's list, and are given only where an element's atoms differ by 0.05 e or more.", "A Bader charge is not an oxidation state: in a salt it's usually smaller, and in an alloy it also counts how the atoms share the space.", "Our own script averages the atoms' charges, and gives any maximum of the density on a bond between two like atoms of a non-metal or metalloid to those atoms.", "Electrons between the atoms, as in an electride, count as an atom's unless the density has a maximum there."], "values": {"mean_charges_e": {"Ca": 1.37, "Pd": -1.2, "Zn": -0.43}, "charges_of_unlike_sites_e": {"Zn1": -0.25, "Zn2": -0.61}, "mean_basin_volumes_Å3": {"Ca": 14.4, "Pd": 27.7, "Zn": 22.3}}, "structure": {"cell": {"a": 10.364, "b": 4.487, "c": 8.602, "beta": 110.02}, "sites": [["Ca", "2a", 0, 0, 0], ["Ca", "4i", 0.3607, 0, 0.3124], ["Pd", "4i", 0.3439, 0, 0.6821], ["Zn", "4i", 0.1035, 0, 0.427], ["Zn", "4i", 0.2768, 0, 0.939]], "relaxed_in": "r²SCAN", "starting_structure": "a calculated one from the Alexandria database"}, "ground_state": {"method": "r²SCAN", "program": "our DFT code", "energy_above_hull_meV_per_atom": 62, "magnetic_order": "none"}, "run_times": {"this_property": ["Our DFT code, r²SCAN single point with Bader charges (9 atoms, 480 k-points): 17 s on 16 vCPUs (AMD EPYC)."]}}